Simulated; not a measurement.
{"formula": "ScNb4Ru5", "space_group": "P4/mmm", "property": "orbital make-up of the electronic states", "method": {"name": "r²SCAN, with Löwdin's projections of the states", "program": "our DFT code", "known_error": "In our tests on 61 crystals, our DFT code and VASP agreed within 0.05 eV on a centre and 1 point on a share nine times in ten, but another choice of orbitals often changes a share by 10 to 60% of itself, and typically moves a centre by 0.1 eV, or by 0.3 for an early metal's d and 0.7 for a metal's p."}, "notes": ["Our DFT code projects the states on free atoms' orbitals, made orthogonal by Löwdin's method, and our own script averages over energy, so counts and shares are approximate.", "A shell's centre is the mean energy of the middle 80% of its filled states, over all its element's atoms, and its marks are the means around their 10% and 90% points. Its count includes its share of the bonds, so a formally empty shell has one too.", "Energies are from the Fermi level, and states are counted down to −12 eV, or −17 for Sc 3d and Nb 4d. A shell may have gaps between its marks, so its centre is a mean and needn't be a level. Weight in a distant band can pull a mark far out, and the centre too.", "Densities of states are of both spins, and are converged to about 5%, except beside narrow peaks and in dips. Those at the Fermi level are averaged over about 0.1 eV, so beside a steep edge they take in its tail.", "The rest of the states lies in shells that aren't named, such as most elements' outer s, or in no orbital, as between the atoms. Most metals' empty p shells aren't projected on, so their neighbours' counts and shares take in part of that weight.", "The d shell of Sc is wide enough to take in part of the neighbours' states, so its weight in the filled states and at the Fermi level can be too high."], "caution": "The crystal's structure or ground state is in some doubt; see the notes after the results.", "values": {"filled_shells": {"Sc 3d": {"electrons_per_atom": 1.8, "centre_eV": -2.67, "lower_mark_eV": -4.5, "upper_mark_eV": -1.0}, "Nb 4d": {"electrons_per_atom": 4.0, "centre_eV": -3.49, "lower_mark_eV": -5.3, "upper_mark_eV": -0.9}, "Ru 4d": {"electrons_per_atom": 7.3, "centre_eV": -3.33, "lower_mark_eV": -5.0, "upper_mark_eV": -1.6}}, "states_at_the_fermi_level_per_eV_per_atom": 0.92, "mean_states_per_eV_per_atom_in_ranges_from_the_fermi_level": {"−1.5 to 0 eV": 0.4, "−0.3 to 0 eV": 0.66, "0 to 0.3 eV": 1.24, "0 to 1.5 eV": 1.42}, "shares_at_the_fermi_level_percent": {"Nb 4d": 52, "Ru 4d": 40, "Sc 3d": 2, "the rest": 6}, "states_at_the_fermi_level_per_eV_per_atom_of_its_element": {"Sc 3d": 0.18, "Nb 4d": 1.19, "Ru 4d": 0.74}}, "structure": {"cell": {"a": 3.172, "c": 15.803}, "sites": [["Sc", "1a", 0, 0, 0], ["Nb", "2g", 0, 0, 0.2007], ["Nb", "2g", 0, 0, 0.4002], ["Ru", "1d", 0.5, 0.5, 0.5], ["Ru", "2h", 0.5, 0.5, 0.1058], ["Ru", "2h", 0.5, 0.5, 0.3031]], "relaxed_in": "r²SCAN", "starting_structure": "a calculated one from the Alexandria database"}, "ground_state": {"method": "r²SCAN", "program": "our DFT code", "energy_above_hull_meV_per_atom": 59, "magnetic_order": "ferromagnetic", "kind_of_order_is_decided_in_this_method": false}, "notes_on_the_results": {"notes": ["Within 1.5 eV of the Fermi level the density of states, per eV and atom and averaged over about 0.1 eV, is highest (1.63) at +0.50 eV. Within 1.5 eV of the Fermi level it is lowest (0.28) at −0.70 eV.", "The remaining notes are on the crystal's structure and ground state.", "The magnetic order is undecided, since the lowest states are too close to rank with confidence. DFT often gives a metal weak moments that the real one lacks, so this one's may not be real.", "The ground state leaves out spin–orbit coupling, which is strong on Ru, and can change or remove the moments, and with them the order and any gap."]}, "run_times": {"this_property": ["Our DFT code, r²SCAN single point with density of states (10 atoms, 363 k-points, 2,205-point k-mesh for the density of states, spin-polarised): 54 s on 16 vCPUs (AMD EPYC)."]}}